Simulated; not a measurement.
{"material": "IrO₂ on 4H-SiC(0001)", "family": "contacts to silicon carbide", "design": {"semiconductor": "4H-SiC", "face": "(0001)", "contact": "IrO2"}, "name": "IrO₂ on 4H-SiC(0001)", "semiconductor": "4H-SiC", "semiconductor_face": "(0001)", "contact": "IrO2", "contact_structure": "rutile type", "contact_space_group": "P4_2/mnm", "spin": "none, so any magnetic order is left out", "terminating_element": null, "segregated_element": null, "method": "Periodic cells of alternating semiconductor and contact, each with two interfaces and its own orientation of the contact, which takes the strain. The learned potential PET-MAD chose each cell's endings and arrangement. Our DFT code then relaxed all but the semiconductor's middle in r²SCAN (PAW, 480 eV). A barrier joins r²SCAN's Fermi level to the bulk's HSE06 band edges through the electrostatic potential in that middle, with spin–orbit coupling in the valence edge. It is the named face's, and the interface energy is the mean of that face's and the opposite one's. The interface energy is against the bulk semiconductor and the strained contact, whose strain energy is the learned potential's, at the chemical potentials given, which are in the middle of any range that is left free, and against the pure element for any added atoms. That with no reservoir has each cell at the potentials that favour it least, of those that the two crystals allow. A relaxation has settled once its forces are under 0.12 eV/Å and the next step promises under 0.03 eV, or once they are under 0.35 eV/Å and two steps have gained under 0.03 eV.", "check_against_measurements": {"summary": "This method failed its comparison with measurements on such contacts. Against 8 published barriers of cleanly laid or reacted contacts on bare 6H-SiC, it was 0.39 eV off (root mean square), and 0.18 eV too high on average. Seven more, on oxygen-covered 3C-SiC, were 0.71 eV too low. Over all 15, the difference between two contacts was 0.51 eV off, which is worse than the 0.41 eV of predicting none, and had the right sign in only 12 of 23 pairs that differ by 0.2 eV or more. Most compounds, and interface energies, are unchecked. The calculated gaps are 0.11 to 0.14 eV under the measured ones in Hara's thesis (Kyoto University). So these values are this method's, and aren't known to be a real contact's.", "properties": {}}, "notes": ["on this polar face the barrier is rough, as the potential's slope in the semiconductor's middle is followed in a straight line to the face", "every interface is clean and at 0 K; the search lets the outer 3 to 4 Å of each crystal mix, which for a reactive metal can take up most or all of the contact, as that may be only 11 Å thick", "the search is short and can miss the lowest arrangement, and the barriers have no image lowering or band bending", "the k-mesh is shifted to leave out the zone's centre, so states at a band's very edge aren't sampled; a negative barrier means that the Fermi level lies in the band, and its size is rough", "VASP supplied the band edges' small steps from the k-mesh to the true extrema, and the spin–orbit shift", "the search could add or remove outer atoms, so the element that meets the contact needn't be the one that usually ends this face"], "caution": "Some of these results are doubtful; see the notes after them.", "electron_barrier_eV": 1.49, "hole_barrier_eV": 1.65, "hse06_band_gap_eV": 3.14, "interface_energy_J_per_m2": -3.34, "interface_energy_with_no_reservoir_J_per_m2": -1.92, "values_are": "means over the cells", "cells_without_a_result": 0, "barrier_standard_error_eV": 0.28, "barrier_standard_error_is": "from these cells' scatter", "chemical_potentials_against_the_elements_eV": {"Si": -0.36, "C": -0.36, "Ir": -1.42, "O": -0.71}, "cells": [{"contact_face": "(101)", "contact_strains_percent": [2.8, -2.9], "area_angstrom2": 49.2, "formula": "C48Ir16O42Si55", "electron_barrier_eV": 1.77, "hole_barrier_eV": 1.37, "interface_energy_J_per_m2": -2.93, "rough_electron_barrier_at_the_opposite_face_eV": 2.32, "k_mesh": [6, 4, 1], "largest_force_eV_per_angstrom": 0.253, "relaxation_settled": true, "thickest_mixed_layer_angstrom": 1.5, "contact_atoms": 58, "contact_atoms_over_3.6_angstrom_from_the_semiconductors": 23, "structure_from_the_learned_potential": {"lattice_angstrom": [[0.0, 5.327, 0.0], [-9.227, 0.0, 0.0], [3.062, -0.726, 34.255]], "species": ["O", "O", "O", "O", "Ir", "Ir", "Ir", "Ir", "O", "O", "O", "O", "O", "O", "O", "Si", "Si", "O", "Si", "Si", "Si", "O", "O", "C", "C", "C", "C", "C", "Si", "C", "Si", "Si", "Si", "Si", "Si", "C", "C", "C", "C", "C", "C", "Si", "Si", "Si", "Si", "Si", "Si", "C", "C", "C", "C", "C", "C", "Si", "Si", "Si", "Si", "Si", "Si", "C", "C", "C", "C", "C", "C", "Si", "Si", "Si", "Si", "Si", "Si", "C", "C", "C", "C", "C", "C", "Si", "Si", "Si", "Si", "Si", "Si", "C", "C", "C", "C", "C", "C", "Si", "Si", "Si", "Si", "Si", "Si", "C", "C", "C", "C", "C", "C", "Si", "Si", "Si", "Si", "Si", "Si", "C", "C", "C", "C", "C", "C", "Si", "Si", "Si", "Si", "Si", "Si", "O", "O", "O", "O", "O", "O", "Si", "Si", "O", "O", "O", "Ir", "O", "Ir", "Ir", "Ir", "O", "O", "O", "O", "O", "O", "Ir", "Ir", "Ir", "Ir", "O", "O", "O", "O", "O", "O", "O", "O", "Ir", "Ir", "Ir", "Ir", "O", "O", "O", "O"], "cartesian_positions_angstrom": [[-2.779, 3.671, -13.19], [-6.828, 0.992, -13.107], [-2.135, 1.007, -13.179], [-7.48, 3.686, -13.117], [-5.935, 2.644, -12.446], [-3.648, -0.021, -12.488], [-1.302, 2.65, -12.356], [-8.262, -0.058, -12.255], [-4.917, 4.153, -11.666], [-0.633, 4.362, -11.567], [-4.438, 1.575, -11.888], [-9.144, 1.564, -11.524], [-6.852, 3.149, -10.469], [-3.017, 4.906, -10.354], [-1.466, 2.745, -10.163], [-7.326, 4.781, -10.052], [-1.407, 4.553, -9.901], [-5.733, 0.188, -9.974], [-6.122, 1.875, -9.555], [-0.278, 1.481, -9.789], [-4.485, 4.258, -9.817], [-4.626, 2.62, -9.721], [-7.74, 1.119, -9.756], [-7.662, 4.435, -8.035], [-6.173, 1.803, -7.735], [-1.526, 4.424, -7.914], [-0.065, 1.763, -7.878], [-4.568, 4.459, -7.877], [-7.731, 0.883, -7.291], [-3.08, 1.772, -7.582], [0.014, 3.54, -7.344], [-6.131, 3.596, -7.251], [-3.054, 3.549, -7.262], [-1.558, 0.865, -7.247], [-4.608, 0.887, -7.218], [-9.216, 3.549, -5.39], [-1.532, 0.873, -5.325], [-6.155, 3.573, -5.345], [-7.706, 0.876, -5.367], [-3.068, 3.57, -5.329], [-4.63, 0.885, -5.308], [-7.698, 4.442, -4.742], [-9.23, 1.774, -4.75], [-4.612, 4.445, -4.725], [-6.168, 1.778, -4.746], [-1.526, 4.434, -4.737], [-3.076, 1.777, -4.739], [-7.69, 4.44, -2.836], [-9.227, 1.776, -2.836], [-4.614, 4.44, -2.836], [-6.152, 1.776, -2.836], [-1.538, 4.44, -2.836], [-3.076, 1.776, -2.836], [-6.152, 5.327, -2.205], [-7.69, 2.664, -2.205], [-3.076, 5.327, -2.205], [-4.614, 2.664, -2.205], [0.0, 0.0, -2.205], [-1.538, 2.664, -2.205], [-6.152, 5.327, -0.312], [-7.69, 2.664, -0.312], [-3.076, 5.327, -0.312], [-4.614, 2.664, -0.312], [0.0, 0.0, -0.312], [-1.538, 2.664, -0.312], [-7.69, 4.44, 0.312], [-9.227, 1.776, 0.312], [-4.614, 4.44, 0.312], [-6.152, 1.776, 0.312], [-1.538, 4.44, 0.312], [-3.076, 1.776, 0.312], [-7.69, 4.44, 2.199], [-9.227, 1.776, 2.199], [-4.614, 4.44, 2.199], [-6.152, 1.776, 2.199], [-1.538, 4.44, 2.199], [-3.076, 1.776, 2.199], [-9.227, 3.552, 2.83], [-1.538, 0.888, 2.83], [-6.152, 3.552, 2.83], [-7.69, 0.888, 2.83], [-3.076, 3.552, 2.83], [-4.614, 0.888, 2.83], [-9.224, 3.557, 4.722], [-1.547, 0.894, 4.73], [-6.145, 3.551, 4.725], [-7.685, 0.894, 4.727], [-3.079, 3.553, 4.73], [-4.611, 0.88, 4.734], [-7.681, 4.443, 5.341], [-9.23, 1.78, 5.336], [-4.613, 4.431, 5.37], [-6.14, 1.779, 5.352], [-1.539, 4.443, 5.336], [-3.089, 1.782, 5.361], [-0.009, 1.779, 7.22], [-1.538, 4.444, 7.22], [-7.676, 4.439, 7.222], [-6.133, 1.79, 7.241], [-3.098, 1.784, 7.266], [-4.61, 4.428, 7.275], [-9.216, 5.321, 7.824], [-1.552, 2.671, 7.843], [-7.678, 2.652, 7.844], [-3.073, 5.33, 7.873], [-6.142, 0.026, 7.875], [-4.632, 2.667, 7.975], [-9.196, 5.309, 9.714], [-7.688, 2.639, 9.709], [-1.556, 2.669, 9.739], [-3.053, 5.33, 9.76], [-6.148, 0.035, 9.73], [-4.652, 2.673, 9.988], [-7.621, 4.403, 10.268], [-9.215, 1.777, 10.252], [-1.507, 4.436, 10.307], [-3.072, 1.762, 10.412], [-4.634, 4.537, 10.468], [-6.257, 1.738, 10.628], [-7.339, 4.177, 11.849], [-0.154, 1.72, 11.893], [-1.383, 4.604, 12.001], [-2.671, 1.625, 12.077], [-4.666, 5.133, 11.953], [-6.597, 1.675, 12.196], [-1.278, 0.813, 12.595], [-7.644, 4.036, 13.392], [-4.332, 3.232, 13.446], [-8.399, 0.154, 13.606], [-1.576, 0.762, 14.225], [-4.632, 5.007, 13.93], [-6.68, 3.642, 14.718], [-3.343, 1.777, 14.063], [-7.563, 1.868, 14.123], [-0.559, 4.124, 14.295], [-5.934, 0.851, 14.828], [-2.146, 3.259, 14.915], [-3.791, 1.94, 15.968], [-8.32, 1.926, 15.944], [-4.371, 4.668, 15.905], [-9.085, 4.531, 16.047], [-5.242, 0.924, 16.73], [-0.61, 0.9, 16.691], [-7.528, 3.584, 16.713], [-2.943, 3.576, 16.709], [-6.043, 2.568, 17.479], [-1.458, 2.542, 17.457], [-6.723, 5.236, 17.451], [-2.122, 5.22, 17.45], [-3.768, 3.774, 18.519], [-8.313, 3.733, 18.519], [-4.437, 1.093, 18.552], [-9.05, 1.075, 18.508], [-5.243, 2.766, 19.303], [-0.601, 2.74, 19.258], [-7.521, 5.404, 19.259], [-2.948, 5.407, 19.293], [-6.049, 4.411, 19.982], [-1.392, 4.42, 19.977], [-6.739, 1.744, 20.044], [-2.147, 1.754, 19.994]]}, "structure_relaxed_in_r2scan": {"lattice_angstrom": [[0.0, 5.327, 0.0], [-9.227, 0.0, 0.0], [3.014, -0.729, 34.189]], "species": ["O", "O", "O", "O", "Ir", "Ir", "Ir", "Ir", "O", "O", "O", "O", "O", "O", "O", "Si", "Si", "O", "Si", "Si", "Si", "O", "O", "C", "C", "C", "C", "C", "Si", "C", "Si", "Si", "Si", "Si", "Si", "C", "C", "C", "C", "C", "C", "Si", "Si", "Si", "Si", "Si", "Si", "C", "C", "C", "C", "C", "C", "Si", "Si", "Si", "Si", "Si", "Si", "C", "C", "C", "C", "C", "C", "Si", "Si", "Si", "Si", "Si", "Si", "C", "C", "C", "C", "C", "C", "Si", "Si", "Si", "Si", "Si", "Si", "C", "C", "C", "C", "C", "C", "Si", "Si", "Si", "Si", "Si", "Si", "C", "C", "C", "C", "C", "C", "Si", "Si", "Si", "Si", "Si", "Si", "C", "C", "C", "C", "C", "C", "Si", "Si", "Si", "Si", "Si", "Si", "O", "O", "O", "O", "O", "O", "Si", "Si", "O", "O", "O", "Ir", "O", "Ir", "Ir", "Ir", "O", "O", "O", "O", "O", "O", "Ir", "Ir", "Ir", "Ir", "O", "O", "O", "O", "O", "O", "O", "O", "Ir", "Ir", "Ir", "Ir", "O", "O", "O", "O"], "cartesian_positions_angstrom": [[-2.743, 3.664, -13.19], [-6.804, 0.978, -13.109], [-2.133, 0.998, -13.187], [-7.438, 3.669, -13.114], [-5.905, 2.612, -12.425], [-3.625, -0.047, -12.47], [-1.289, 2.614, -12.356], [-8.228, -0.1, -12.243], [-4.876, 4.106, -11.656], [-0.618, 4.316, -11.563], [-4.428, 1.529, -11.842], [-9.131, 1.539, -11.517], [-6.795, 3.131, -10.467], [-3.002, 4.903, -10.366], [-1.459, 2.716, -10.154], [-7.334, 4.769, -10.028], [-1.394, 4.504, -9.904], [-5.724, 0.173, -9.978], [-6.084, 1.853, -9.552], [-0.25, 1.446, -9.787], [-4.478, 4.249, -9.814], [-4.567, 2.598, -9.682], [-7.72, 1.119, -9.725], [-7.656, 4.418, -8.024], [-6.163, 1.796, -7.737], [-1.524, 4.422, -7.938], [-0.061, 1.766, -7.886], [-4.561, 4.452, -7.882], [-7.725, 0.873, -7.293], [-3.083, 1.77, -7.551], [0.018, 3.54, -7.335], [-6.131, 3.579, -7.245], [-3.049, 3.577, -7.248], [-1.526, 0.851, -7.239], [-4.636, 0.872, -7.203], [-9.212, 3.55, -5.392], [-1.537, 0.873, -5.323], [-6.152, 3.569, -5.344], [-7.704, 0.873, -5.371], [-3.064, 3.553, -5.325], [-4.617, 0.881, -5.302], [-7.693, 4.442, -4.732], [-9.22, 1.776, -4.743], [-4.613, 4.436, -4.716], [-6.169, 1.776, -4.738], [-1.518, 4.426, -4.729], [-3.073, 1.771, -4.722], [-7.69, 4.44, -2.836], [-9.227, 1.776, -2.836], [-4.614, 4.44, -2.836], [-6.152, 1.776, -2.836], [-1.538, 4.44, -2.836], [-3.076, 1.776, -2.836], [-6.152, 5.327, -2.205], [-7.69, 2.664, -2.205], [-3.076, 5.327, -2.205], [-4.614, 2.664, -2.205], [0.0, 0.0, -2.205], [-1.538, 2.664, -2.205], [-6.152, 5.327, -0.312], [-7.69, 2.664, -0.312], [-3.076, 5.327, -0.312], [-4.614, 2.664, -0.312], [0.0, 0.0, -0.312], [-1.538, 2.664, -0.312], [-7.69, 4.44, 0.312], [-9.227, 1.776, 0.312], [-4.614, 4.44, 0.312], [-6.152, 1.776, 0.312], [-1.538, 4.44, 0.312], [-3.076, 1.776, 0.312], [-7.69, 4.44, 2.199], [-9.227, 1.776, 2.199], [-4.614, 4.44, 2.199], [-6.152, 1.776, 2.199], [-1.538, 4.44, 2.199], [-3.076, 1.776, 2.199], [-9.227, 3.552, 2.83], [-1.538, 0.888, 2.83], [-6.152, 3.552, 2.83], [-7.69, 0.888, 2.83], [-3.076, 3.552, 2.83], [-4.614, 0.888, 2.83], [-9.225, 3.553, 4.721], [-1.544, 0.891, 4.729], [-6.146, 3.552, 4.722], [-7.684, 0.893, 4.727], [-3.077, 3.549, 4.729], [-4.613, 0.882, 4.732], [-7.683, 4.441, 5.338], [-9.229, 1.776, 5.338], [-4.612, 4.431, 5.362], [-6.14, 1.782, 5.349], [-1.538, 4.44, 5.339], [-3.087, 1.778, 5.361], [-0.008, 1.772, 7.223], [-1.537, 4.441, 7.225], [-7.673, 4.436, 7.218], [-6.135, 1.786, 7.234], [-3.095, 1.779, 7.268], [-4.61, 4.43, 7.265], [-9.212, 5.315, 7.83], [-1.549, 2.668, 7.846], [-7.68, 2.648, 7.836], [-3.072, 5.324, 7.874], [-6.14, 0.022, 7.865], [-4.631, 2.668, 7.957], [-9.192, 5.305, 9.73], [-7.69, 2.635, 9.703], [-1.554, 2.668, 9.744], [-3.048, 5.327, 9.764], [-6.141, 0.034, 9.721], [-4.646, 2.674, 9.972], [-7.615, 4.4, 10.252], [-9.213, 1.776, 10.254], [-1.507, 4.432, 10.312], [-3.076, 1.763, 10.394], [-4.631, 4.531, 10.459], [-6.245, 1.738, 10.596], [-7.295, 4.154, 11.824], [-0.147, 1.73, 11.904], [-1.404, 4.618, 12.032], [-2.669, 1.631, 12.056], [-4.637, 5.146, 11.95], [-6.567, 1.634, 12.171], [-1.299, 0.851, 12.59], [-7.67, 3.974, 13.342], [-4.311, 3.196, 13.302], [-8.384, 0.102, 13.566], [-1.572, 0.826, 14.229], [-4.724, 4.924, 13.906], [-6.688, 3.589, 14.657], [-3.378, 1.78, 14.048], [-7.531, 1.802, 14.059], [-0.61, 4.175, 14.203], [-5.979, 0.808, 14.812], [-2.188, 3.287, 14.846], [-3.836, 1.95, 15.921], [-8.358, 1.944, 15.868], [-4.416, 4.646, 15.869], [-9.105, 4.543, 15.962], [-5.274, 0.915, 16.69], [-0.645, 0.913, 16.629], [-7.549, 3.577, 16.64], [-2.973, 3.566, 16.663], [-6.076, 2.563, 17.427], [-1.492, 2.536, 17.406], [-6.751, 5.214, 17.399], [-2.155, 5.22, 17.404], [-3.804, 3.776, 18.469], [-8.359, 3.728, 18.438], [-4.451, 1.099, 18.508], [-9.071, 1.076, 18.425], [-5.276, 2.76, 19.251], [-0.627, 2.722, 19.199], [-7.554, 5.383, 19.194], [-2.969, 5.39, 19.236], [-6.085, 4.41, 19.922], [-1.429, 4.385, 19.94], [-6.77, 1.724, 19.973], [-2.139, 1.7, 19.958]]}}, {"contact_face": "(111)", "contact_strains_percent": [6.0, -4.9], "area_angstrom2": 57.4, "formula": "C63Ir19O46Si73", "electron_barrier_eV": 1.2, "hole_barrier_eV": 1.93, "interface_energy_J_per_m2": -3.76, "rough_electron_barrier_at_the_opposite_face_eV": 0.98, "k_mesh": [6, 4, 1], "largest_force_eV_per_angstrom": 0.212, "relaxation_settled": true, "thickest_mixed_layer_angstrom": 2.6, "contact_atoms": 65, "contact_atoms_over_3.6_angstrom_from_the_semiconductors": 23, "structure_from_the_learned_potential": {"lattice_angstrom": [[0.0, 5.327, 0.0], [-10.765, -2.664, 0.0], [4.357, -0.941, 37.097]], "species": ["O", "Ir", "O", "Ir", "O", "O", "O", "O", "O", "Si", "O", "Ir", "Ir", "O", "O", "O", "O", "Si", "O", "Si", "O", "Si", "Si", "Si", "Si", "Si", "C", "C", "C", "C", "C", "C", "C", "Si", "Si", "Si", "Si", "Si", "Si", "Si", "C", "C", "C", "C", "C", "C", "C", "Si", "Si", "Si", "Si", "Si", "Si", "Si", "C", "C", "C", "C", "C", "C", "C", "Si", "Si", "Si", "Si", "Si", "Si", "Si", "C", "C", "C", "C", "C", "C", "C", "Si", "Si", "Si", "Si", "Si", "Si", "Si", "C", "C", "C", "C", "C", "C", "C", "Si", "Si", "Si", "Si", "Si", "Si", "Si", "C", "C", "C", "C", "C", "C", "C", "Si", "Si", "Si", "Si", "Si", "Si", "Si", "C", "C", "C", "C", "C", "C", "C", "Si", "Si", "Si", "Si", "Si", "Si", "Si", "C", "C", "C", "C", "C", "C", "C", "Si", "Si", "Si", "Si", "Si", "Si", "Si", "C", "C", "C", "C", "C", "C", "C", "Si", "Si", "Si", "Si", "Si", "Si", "Si", "O", "O", "O", "O", "O", "O", "O", "Si", "O", "Si", "Ir", "Ir", "Ir", "O", "O", "O", "O", "Ir", "O", "Ir", "O", "O", "O", "Ir", "Ir", "O", "O", "O", "O", "Ir", "Ir", "O", "O", "O", "O", "Ir", "Ir", "O", "O", "O", "O", "Ir", "Ir", "O", "O", "O", "O", "Ir", "Ir"], "cartesian_positions_angstrom": [[-0.992, 4.099, -15.712], [-5.459, 3.923, -15.519], [-3.751, -0.345, -15.463], [-10.568, -0.156, -15.396], [-8.865, 0.848, -15.367], [-1.48, 1.3, -15.38], [-7.0, 2.734, -15.316], [-4.074, 2.392, -15.261], [-9.694, -1.983, -15.187], [-0.468, 0.102, -14.979], [-6.225, -0.13, -14.164], [-3.391, 3.72, -13.714], [-7.969, 1.053, -13.538], [-0.448, 5.031, -13.415], [-0.117, 2.499, -12.986], [-2.187, 1.143, -12.666], [-4.757, 1.03, -12.501], [-6.2, 0.041, -12.455], [-8.941, -1.665, -12.466], [-1.735, 2.666, -12.429], [-6.175, 3.485, -12.431], [-10.106, 2.433, -12.288], [-3.256, 0.053, -12.246], [-9.37, -0.01, -12.22], [-4.63, 2.716, -12.186], [-7.57, 2.633, -12.071], [-1.555, 2.687, -10.491], [-10.715, 2.635, -10.493], [-6.176, -0.002, -10.441], [-3.109, -0.004, -10.381], [-9.249, -0.001, -10.365], [-4.603, 2.676, -10.34], [-7.676, 2.644, -10.263], [-1.535, 4.438, -9.839], [-0.028, 1.771, -9.815], [-3.062, 1.781, -9.758], [-4.637, -0.874, -9.737], [-7.69, -0.875, -9.729], [-6.13, 1.746, -9.71], [-9.225, 1.754, -9.699], [-1.53, 4.44, -7.932], [-0.013, 1.762, -7.921], [-3.067, 1.776, -7.883], [-4.624, -0.882, -7.867], [-7.691, -0.88, -7.862], [-6.142, 1.766, -7.848], [-9.234, 1.771, -7.846], [-3.07, 3.555, -7.258], [-1.537, 0.878, -7.257], [-0.014, 3.54, -7.254], [-9.237, -1.772, -7.241], [-6.152, 3.551, -7.226], [-4.602, 0.888, -7.224], [-7.687, 0.887, -7.214], [-1.536, 0.882, -5.362], [-9.232, -1.773, -5.353], [-10.771, 0.882, -5.361], [-6.152, 3.553, -5.343], [-7.689, 0.89, -5.337], [-3.072, 3.552, -5.363], [-4.608, 0.889, -5.342], [-10.77, -0.89, -4.723], [-7.692, -0.889, -4.718], [-9.233, 1.775, -4.723], [-4.61, -0.889, -4.721], [-6.149, 1.776, -4.716], [-1.539, 4.437, -4.725], [-3.071, 1.777, -4.724], [-10.765, -0.888, -2.836], [-7.69, -0.888, -2.836], [-9.227, 1.776, -2.836], [-4.614, -0.888, -2.836], [-6.152, 1.776, -2.836], [-1.538, 4.44, -2.836], [-3.076, 1.776, -2.836], [-9.227, 0.0, -2.205], [-6.152, 0.0, -2.205], [-7.69, 2.664, -2.205], [-3.076, 0.0, -2.205], [-4.614, 2.664, -2.205], [0.0, 0.0, -2.205], [-1.538, 2.664, -2.205], [-9.227, 0.0, -0.312], [-6.152, 0.0, -0.312], [-7.69, 2.664, -0.312], [-3.076, 0.0, -0.312], [-4.614, 2.664, -0.312], [0.0, 0.0, -0.312], [-1.538, 2.664, -0.312], [-10.765, -0.888, 0.312], [-7.69, -0.888, 0.312], [-9.227, 1.776, 0.312], [-4.614, -0.888, 0.312], [-6.152, 1.776, 0.312], [-1.538, 4.44, 0.312], [-3.076, 1.776, 0.312], [-10.765, -0.888, 2.199], [-7.69, -0.888, 2.199], [-9.227, 1.776, 2.199], [-4.614, -0.888, 2.199], [-6.152, 1.776, 2.199], [-1.538, 4.44, 2.199], [-3.076, 1.776, 2.199], [-1.538, 0.888, 2.83], [-9.227, -1.776, 2.83], [-10.765, 0.888, 2.83], [-6.152, 3.552, 2.83], [-7.69, 0.888, 2.83], [-3.076, 3.552, 2.83], [-4.614, 0.888, 2.83], [-1.526, 0.888, 4.729], [-9.228, -1.782, 4.734], [-10.762, 0.885, 4.74], [-6.155, 3.558, 4.724], [-7.7, 0.886, 4.727], [-3.069, 3.555, 4.726], [-4.614, 0.899, 4.721], [-10.754, -0.891, 5.369], [-7.7, -0.889, 5.349], [-9.231, 1.773, 5.374], [-4.61, -0.877, 5.322], [-6.168, 1.779, 5.329], [-1.531, 4.444, 5.354], [-3.062, 1.773, 5.336], [-4.61, -0.877, 7.203], [-6.178, 1.779, 7.214], [-3.054, 1.768, 7.229], [-7.706, -0.884, 7.244], [-1.53, 4.45, 7.252], [-10.745, -0.889, 7.275], [-9.231, 1.776, 7.287], [-4.619, 2.661, 7.756], [-6.162, -0.009, 7.816], [-1.508, 2.68, 7.868], [-3.073, -0.014, 7.87], [-7.706, 2.686, 7.895], [-10.765, -2.662, 7.93], [-9.219, 0.006, 7.941], [-4.63, 2.643, 9.595], [-6.16, -0.016, 9.696], [-1.505, 2.695, 9.755], [-3.104, -0.018, 9.829], [-0.004, 5.327, 9.838], [-7.694, 2.71, 9.832], [-9.21, 0.015, 9.889], [-3.07, 1.824, 10.171], [-6.152, 1.758, 10.218], [-4.677, -0.97, 10.289], [-0.013, 1.775, 10.467], [-1.542, 4.458, 10.499], [-7.652, -0.825, 10.485], [-9.225, 1.812, 10.517], [-3.196, 2.249, 11.769], [-6.006, 1.615, 11.857], [-5.106, 3.876, 11.874], [-0.097, 1.748, 12.085], [-9.174, 1.945, 12.14], [-1.598, 4.452, 12.145], [-7.4, -0.514, 12.18], [-4.63, 2.121, 12.628], [-4.302, 0.426, 12.898], [-5.837, -0.36, 13.046], [-1.655, 2.396, 13.16], [-8.403, 0.831, 13.581], [-2.46, 0.122, 13.797], [-6.504, 0.805, 14.276], [-5.87, -1.429, 14.351], [-0.378, 2.519, 14.589], [-2.824, 3.372, 14.566], [-4.59, 2.461, 14.814], [-0.863, 5.112, 14.84], [-10.028, -1.729, 14.843], [-8.898, 2.015, 15.058], [-8.406, -0.637, 14.861], [-3.478, 0.872, 15.233], [-1.277, 3.514, 16.016], [-6.744, -0.575, 15.947], [-4.541, 2.226, 16.935], [-9.895, -1.847, 16.813], [-5.035, -0.515, 17.149], [-10.405, 0.796, 17.162], [-3.38, 0.7, 17.194], [-8.736, 1.954, 17.095], [-1.697, 1.858, 17.108], [-7.055, 3.168, 17.133], [-2.236, 4.488, 17.383], [-7.592, 0.419, 17.384], [-10.786, -0.874, 18.222], [-5.395, 3.193, 18.319], [-3.188, 0.515, 19.192], [-8.678, 1.899, 19.114], [-3.725, 3.159, 19.485], [-9.119, -0.846, 19.381], [-2.037, 4.247, 19.447], [-7.481, 0.374, 19.351], [-0.44, 0.141, 19.378], [-5.81, 1.531, 19.379], [-0.953, 2.687, 19.64], [-6.264, -1.095, 19.74], [-9.609, 2.934, 20.545], [-4.125, 1.508, 20.555]]}, "structure_relaxed_in_r2scan": {"lattice_angstrom": [[0.0, 5.327, 0.0], [-10.765, -2.664, 0.0], [4.229, -0.957, 37.168]], "species": ["O", "Ir", "O", "Ir", "O", "O", "O", "O", "O", "Si", "O", "Ir", "Ir", "O", "O", "O", "O", "Si", "O", "Si", "O", "Si", "Si", "Si", "Si", "Si", "C", "C", "C", "C", "C", "C", "C", "Si", "Si", "Si", "Si", "Si", "Si", "Si", "C", "C", "C", "C", "C", "C", "C", "Si", "Si", "Si", "Si", "Si", "Si", "Si", "C", "C", "C", "C", "C", "C", "C", "Si", "Si", "Si", "Si", "Si", "Si", "Si", "C", "C", "C", "C", "C", "C", "C", "Si", "Si", "Si", "Si", "Si", "Si", "Si", "C", "C", "C", "C", "C", "C", "C", "Si", "Si", "Si", "Si", "Si", "Si", "Si", "C", "C", "C", "C", "C", "C", "C", "Si", "Si", "Si", "Si", "Si", "Si", "Si", "C", "C", "C", "C", "C", "C", "C", "Si", "Si", "Si", "Si", "Si", "Si", "Si", "C", "C", "C", "C", "C", "C", "C", "Si", "Si", "Si", "Si", "Si", "Si", "Si", "C", "C", "C", "C", "C", "C", "C", "Si", "Si", "Si", "Si", "Si", "Si", "Si", "O", "O", "O", "O", "O", "O", "O", "Si", "O", "Si", "Ir", "Ir", "Ir", "O", "O", "O", "O", "Ir", "O", "Ir", "O", "O", "O", "Ir", "Ir", "O", "O", "O", "O", "Ir", "Ir", "O", "O", "O", "O", "Ir", "Ir", "O", "O", "O", "O", "Ir", "Ir", "O", "O", "O", "O", "Ir", "Ir"], "cartesian_positions_angstrom": [[-0.845, 4.086, -15.77], [-5.344, 3.968, -15.59], [-3.639, -0.338, -15.555], [-10.425, -0.169, -15.47], [-8.676, 0.785, -15.495], [-1.359, 1.294, -15.427], [-6.832, 2.697, -15.428], [-3.85, 2.418, -15.305], [-9.577, -2.011, -15.26], [-0.356, 0.092, -15.022], [-6.022, -0.22, -14.146], [-3.351, 3.68, -13.672], [-7.838, 0.999, -13.642], [-0.363, 5.059, -13.458], [-0.074, 2.527, -12.952], [-2.116, 1.108, -12.618], [-4.713, 1.014, -12.472], [-6.169, 0.015, -12.464], [-8.952, -1.682, -12.48], [-1.703, 2.651, -12.429], [-6.189, 3.442, -12.424], [-10.16, 2.449, -12.207], [-3.222, 0.037, -12.238], [-9.305, 0.074, -12.256], [-4.625, 2.705, -12.184], [-7.608, 2.587, -12.138], [-1.551, 2.7, -10.474], [-10.747, 2.668, -10.44], [-6.162, -0.02, -10.45], [-3.108, 0.002, -10.366], [-9.238, 0.001, -10.376], [-4.606, 2.672, -10.334], [-7.687, 2.624, -10.304], [-1.548, 4.448, -9.82], [-0.028, 1.792, -9.817], [-3.06, 1.786, -9.764], [-4.632, -0.88, -9.74], [-7.684, -0.892, -9.762], [-6.139, 1.738, -9.735], [-9.231, 1.755, -9.709], [-1.53, 4.443, -7.909], [-0.009, 1.776, -7.909], [-3.066, 1.779, -7.876], [-4.621, -0.884, -7.859], [-7.689, -0.886, -7.872], [-6.142, 1.763, -7.856], [-9.233, 1.773, -7.845], [-3.069, 3.557, -7.255], [-1.534, 0.885, -7.256], [-0.011, 3.547, -7.247], [-9.236, -1.769, -7.249], [-6.152, 3.548, -7.235], [-4.604, 0.888, -7.229], [-7.687, 0.884, -7.229], [-1.533, 0.885, -5.358], [-9.229, -1.774, -5.353], [-10.769, 0.884, -5.352], [-6.152, 3.551, -5.344], [-7.688, 0.886, -5.342], [-3.071, 3.554, -5.357], [-4.606, 0.89, -5.341], [-10.766, -0.889, -4.724], [-7.691, -0.89, -4.721], [-9.23, 1.775, -4.726], [-4.609, -0.888, -4.724], [-6.149, 1.775, -4.72], [-1.538, 4.44, -4.724], [-3.068, 1.778, -4.725], [-10.765, -0.888, -2.836], [-7.69, -0.888, -2.836], [-9.227, 1.776, -2.836], [-4.614, -0.888, -2.836], [-6.152, 1.776, -2.836], [-1.538, 4.44, -2.836], [-3.076, 1.776, -2.836], [-9.227, 0.0, -2.205], [-6.152, 0.0, -2.205], [-7.69, 2.664, -2.205], [-3.076, 0.0, -2.205], [-4.614, 2.664, -2.205], [0.0, 0.0, -2.205], [-1.538, 2.664, -2.205], [-9.227, 0.0, -0.312], [-6.152, 0.0, -0.312], [-7.69, 2.664, -0.312], [-3.076, 0.0, -0.312], [-4.614, 2.664, -0.312], [0.0, 0.0, -0.312], [-1.538, 2.664, -0.312], [-10.765, -0.888, 0.312], [-7.69, -0.888, 0.312], [-9.227, 1.776, 0.312], [-4.614, -0.888, 0.312], [-6.152, 1.776, 0.312], [-1.538, 4.44, 0.312], [-3.076, 1.776, 0.312], [-10.765, -0.888, 2.199], [-7.69, -0.888, 2.199], [-9.227, 1.776, 2.199], [-4.614, -0.888, 2.199], [-6.152, 1.776, 2.199], [-1.538, 4.44, 2.199], [-3.076, 1.776, 2.199], [-1.538, 0.888, 2.83], [-9.227, -1.776, 2.83], [-10.765, 0.888, 2.83], [-6.152, 3.552, 2.83], [-7.69, 0.888, 2.83], [-3.076, 3.552, 2.83], [-4.614, 0.888, 2.83], [-1.527, 0.887, 4.723], [-9.229, -1.784, 4.728], [-10.764, 0.884, 4.736], [-6.157, 3.558, 4.719], [-7.702, 0.886, 4.721], [-3.071, 3.553, 4.722], [-4.615, 0.898, 4.716], [-10.755, -0.892, 5.37], [-7.702, -0.889, 5.349], [-9.232, 1.773, 5.375], [-4.61, -0.879, 5.324], [-6.169, 1.778, 5.33], [-1.533, 4.443, 5.357], [-3.062, 1.77, 5.338], [-4.611, -0.879, 7.196], [-6.177, 1.776, 7.206], [-3.055, 1.766, 7.222], [-7.706, -0.886, 7.235], [-1.532, 4.449, 7.247], [-10.748, -0.89, 7.268], [-9.23, 1.775, 7.281], [-4.619, 2.659, 7.761], [-6.164, -0.011, 7.817], [-1.511, 2.68, 7.871], [-3.076, -0.016, 7.875], [-7.704, 2.685, 7.898], [-10.766, -2.664, 7.932], [-9.22, 0.004, 7.942], [-4.625, 2.645, 9.591], [-6.162, -0.015, 9.683], [-1.511, 2.694, 9.749], [-3.104, -0.015, 9.828], [-0.007, 5.328, 9.835], [-7.687, 2.705, 9.829], [-9.21, 0.013, 9.879], [-3.071, 1.821, 10.178], [-6.143, 1.756, 10.214], [-4.68, -0.967, 10.291], [-0.013, 1.778, 10.465], [-1.544, 4.454, 10.511], [-7.65, -0.829, 10.484], [-9.225, 1.81, 10.508], [-3.192, 2.242, 11.778], [-5.97, 1.58, 11.841], [-5.124, 3.876, 11.861], [-0.104, 1.783, 12.076], [-9.158, 1.944, 12.134], [-1.593, 4.434, 12.16], [-7.402, -0.516, 12.181], [-4.614, 2.079, 12.64], [-4.304, 0.38, 12.917], [-5.84, -0.385, 13.055], [-1.663, 2.399, 13.179], [-8.382, 0.84, 13.564], [-2.462, 0.103, 13.814], [-6.496, 0.795, 14.276], [-5.886, -1.446, 14.361], [-0.44, 2.465, 14.647], [-2.849, 3.372, 14.607], [-4.611, 2.44, 14.796], [-0.851, 5.099, 14.877], [-10.019, -1.718, 14.859], [-8.88, 2.036, 15.056], [-8.406, -0.616, 14.878], [-3.477, 0.874, 15.253], [-1.294, 3.513, 16.035], [-6.753, -0.577, 15.956], [-4.559, 2.223, 16.948], [-9.901, -1.851, 16.812], [-5.05, -0.522, 17.146], [-10.402, 0.793, 17.167], [-3.399, 0.703, 17.195], [-8.745, 1.949, 17.1], [-1.711, 1.87, 17.124], [-7.077, 3.171, 17.16], [-2.229, 4.51, 17.387], [-7.61, 0.414, 17.398], [-10.792, -0.872, 18.227], [-5.41, 3.177, 18.326], [-3.203, 0.498, 19.175], [-8.698, 1.868, 19.108], [-3.735, 3.134, 19.447], [-9.12, -0.859, 19.389], [-2.047, 4.233, 19.413], [-7.488, 0.367, 19.367], [-0.449, 0.15, 19.372], [-5.798, 1.511, 19.378], [-0.941, 2.694, 19.624], [-6.286, -1.12, 19.738], [-9.618, 2.914, 20.568], [-4.107, 1.49, 20.549]]}}], "notes_on_the_results": {"notes": ["in all of its cells the two crystals have mixed, so the interface isn't abrupt: the barrier there is that of the mixed layer found, and not of the contact's own crystal and face, and the interface energy includes the heat of that reaction, as far as this thin cell and short search let it go", "the search could add or remove atoms at the chemical potentials given, as if from a reservoir, and the interface energy includes what that gained; had the two crystals been their only source, with pure elements left over, the same cells would give −1.92 J/m², or less if those elements reacted in turn"]}, "run_times": ["structure search with the learned potential PET-MAD, 3 runs (161 to 216 atoms): 736 to 1,155 s each on 16 vCPUs (AMD EPYC, Intel Xeon).", "r²SCAN relaxation in our DFT code, 2 runs (161 to 201 atoms): 411 to 732 s each on 16 vCPUs (AMD EPYC).", "r²SCAN single point in our DFT code (161 atoms): 406 s on 16 vCPUs (AMD EPYC).", "r²SCAN single point in our DFT code (201 atoms): 283 s on 16 vCPUs (AMD EPYC)."]}